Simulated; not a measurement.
{"formula": "Nb5Ga3", "space_group": "I4/mcm", "property": "relaxed structure and ground state", "method": {"name": "vdW-DF2", "program": "VASP 6.6.1", "in_general": "The crystal is relaxed with density functional theory in VASP, a plane-wave PAW code, using vdW-DF2, a nonlocal van der Waals functional, with spin. DFT starts from a learned potential's guess (PET-MAD or PET-OMat) where that lies near the starting structure, and from the starting structure too where the guess goes far. A few collinear magnetic orders are tried wherever a moment survives, and the relaxation keeps the starting symmetry unless such an order lowers it. All this is at 0 K, for perfectly ordered crystals, without zero-point energy, spin–orbit coupling or a Hubbard U. VASP gives the energies, forces and stresses, and our own optimiser moves the atoms and the cell, with the stress corrected for the finite cutoff."}, "structure": {"cell": {"a": 10.546, "c": 5.208}, "sites": [["Nb", "4b", 0, 0.5, 0.25], ["Nb", "16k", 0.0758, 0.2223, 0], ["Ga", "4a", 0, 0, 0.25], ["Ga", "8h", 0.1657, 0.6657, 0]], "relaxed_in": "vdW-DF2", "starting_structure": "a calculated one from the Alexandria database", "before_relaxation": {"space_group": "I4/mcm", "cell": {"a": 10.311, "c": 5.068}, "sites": [["Nb", "4b", 0, 0.5, 0.25], ["Nb", "16k", 0.0754, 0.2207, 0], ["Ga", "4a", 0, 0, 0.25], ["Ga", "8h", 0.1652, 0.6652, 0]]}}, "values": {"volume_Å3_per_atom": 18.1, "density_g_per_cm3": 7.73, "formation_energy_eV_per_atom": -0.169, "band_gap_eV": 0.0, "magnetic_order": "none"}, "notes_on_the_results": {"notes": ["Relaxed Nb₅Ga₃: space group I4/mcm, 16 atoms in the primitive cell, 18.10 Å³ per atom, 7.73 g/cm³", "Neighbours: Nb1 has 10 Nb (2 at 2.60 and 8 at 3.30 Å) and 4 Ga at 2.79 Å. Nb2 has 6 Ga at 2.79 to 3.01 Å and 9 Nb at 3.01 to 3.50 Å. Ga1 has 2 Ga at 2.60 Å and 8 Nb at 2.80 Å. Ga2 has 10 Nb (4 at 2.79, 2 at 2.81 and 4 at 3.01 Å).", "Formation energy: −0.169 eV per atom, from bcc Nb (space group Im-3m) and α-Ga (space group Cmce).", "Magnetism: no moments. No lower state came from starting with parallel spins.", "Band gap (vdW-DF2): none, so it is a metal. The density of states at the Fermi level, averaged over about 0.1 eV, is 0.64 per eV per atom."]}, "run_times": {"this_calculation": ["The learned potential PET-MAD, first guess at the structure, which DFT may not use (16 atoms): 9 s on 4 vCPUs (Intel Xeon).", "VASP, vdW-DF2 single point, 4 runs (16 atoms): from 82 s (81 k-points, light settings) to 3.0 min (81 k-points, spin-polarised, light settings) on 32 vCPUs, summing to 8.4 min.", "The learned potential PET-OMat, finite-difference Hessian to precondition DFT's relaxation (16 atoms): 11 s on 4 vCPUs (Intel Xeon).", "VASP, vdW-DF2 relaxation (16 atoms, 81 k-points, 4 steps): 5.8 min on 32 vCPUs (AMD EPYC).", "VASP, vdW-DF2 single point with band energies (16 atoms, 160 k-points, bands at 50 k-points): 3.0 min on 32 vCPUs (AMD EPYC).", "Together these used 9.2 vCPU-hours."]}}